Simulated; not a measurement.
{"material": "amorphous Ga₂₉As₂₁Ge₁₁Se₃₉", "family": "infrared chalcogenide glasses", "design": {"base": "Se", "second": "As", "second_percent": 21, "third": "Ge", "third_percent": 11, "fourth": "Ga", "fourth_percent": 29}, "nominal_atomic_percent": {"As": 21.0, "Ga": 29.0, "Ge": 11.0, "Se": 39.0}, "method": "One cell of this glass, which learned potentials quenched from the melt and DFT then relaxed. One cell's values scatter about the glass's. The melts were cooled under a load, which was chosen to bring six trial glasses near their measured densities. So fast a quench leaves more disorder than a real glass has, and the composition may really crystallise or unmix. VASP then calculated the cells in r²SCAN+rVV10 at one k-point, without spin. A cell counts as relaxed if no force is over 0.15 eV/Å. A learned potential proposes how the ions follow a strain or a field, and directions in which it slides are pinned. That can leave one cell's modulus a fifth too high. The moduli are Voigt's averages, an upper bound. Neighbours are counted within 0.4 Å of the sum of their covalent radii but not across four-membered rings, and their means are over the atoms. The mean bond length averages each kind of bond's median. The formation energy is from the elements' crystals and molecules, whose runs had their own cutoff and k-meshes, with no correction. The electrons' responses are plain r²SCAN's. The spectrum is of independent electrons on a finer mesh, with the empty bands raised by HSE06's shift. Tauc's line is fitted where α is 100,000 to 400,000 per cm. The index is at 1550 nm, from that spectrum alone. The index leaves out the defects' absorption, below the Tauc gap or under 0.25 eV in r²SCAN. A nearly gapless cell's index can be a fifth from the others'.", "check_against_measurements": {"summary": "Against measurements on chalcogenide films and glasses, this method's mean error, and its root-mean-square error in a change, were: density 3% low and 4% (32 cases, and 1 with no value); Young's modulus 14% low and 20% (32 cases); index 7% high and 11% (18 cases); dielectric constant κ 4% high and 24% (8 cases, and 2 with no value); Tauc gap 22% low and 29% (27 cases). Over amorphous materials of all sorts, they were 1% high and 2% for 50 bond lengths, and 1% high and 13% for 53 coordination numbers. Between like materials the Tauc gap did no better than predicting no change. There were too few cases to judge dielectric constant κ. No formation energy or thermal conductivity was compared.", "properties": {"density": {"bar": "met", "least_change_taken_as_resolved": "10%"}, "Young's modulus": {"bar": "missed, with an error in a change of 20%, against a bar of 13% and 44% for predicting no change", "least_change_taken_as_resolved": "22%"}, "refractive index": {"bar": "missed, with an error in a change of 11%, against a bar of 3.5% and 22% for predicting no change", "least_change_taken_as_resolved": "13%"}, "mean bond length": {"bar": "missed, with an error in a change of 2.7% among films, against a bar of 2% and 22% for predicting no change", "least_change_taken_as_resolved": "4%"}, "mean coordination number": {"bar": "missed, with an error in a change of 13% (15% among films), against a bar of 10% and 69% for predicting no change", "least_change_taken_as_resolved": "17%"}}, "failed": {"Tauc gap, between like materials": "an error in a change of 29%, against a bar of 9% and 24% for predicting no change"}}, "atoms_in_the_cell": {"As": 21, "Ga": 29, "Ge": 11, "Se": 39}, "density_g_per_cm3": 4.723, "youngs_modulus_gpa": 33.07, "mean_coordination": 3.26, "mean_bond_length_angstrom": 2.461, "formation_energy_ev_per_atom": -0.327, "static_dielectric_constant": 13.08, "refractive_index": 2.967, "tauc_gap_ev": 1.455, "bulk_modulus_gpa": 24.864, "shear_modulus_gpa": 12.935, "electronic_dielectric_constant": 8.413, "hse06_gap_between_levels_at_gamma_ev": 1.087, "failures": [], "structure_from_the_learned_potential": {"cubic_cell_side_angstrom": 13.739, "positions_angstrom": {"As": [[12.897, 5.829, 7.54], [13.493, 1.712, 2.082], [8.185, 0.729, 8.966], [2.069, 5.118, 4.588], [7.041, 2.859, 5.441], [0.672, 7.059, 4.038], [12.917, 3.785, 3.256], [4.66, 5.176, 7.423], [10.901, 4.291, 1.83], [9.928, 4.039, 8.328], [1.11, 10.338, 3.489], [8.446, 11.667, 0.448], [2.554, 8.458, 3.304], [6.856, 2.694, 9.454], [11.982, 2.559, 5.184], [6.878, 6.176, 7.535], [4.653, 3.114, 6.061], [10.825, 8.898, 2.289], [10.38, 1.635, 8.094], [12.556, 5.229, 0.363], [13.302, 4.455, 9.598]], "Ga": [[5.607, 3.202, 0.894], [3.207, 2.651, 12.013], [4.583, 6.113, 11.975], [11.13, 9.696, 8.293], [2.42, 5.093, 0.839], [3.541, 8.77, 5.57], [13.068, 13.264, 3.17], [3.931, 6.437, 5.504], [1.365, 12.695, 4.344], [7.476, 4.903, 4.178], [10.324, 11.293, 1.952], [12.442, 7.362, 13.019], [6.843, 12.922, 7.546], [4.743, 13.127, 13.629], [4.826, 12.03, 9.683], [10.33, 7.061, 10.826], [6.645, 10.723, 1.853], [7.442, 6.611, 9.862], [1.387, 10.604, 8.442], [0.151, 10.009, 5.674], [6.57, 10.735, 4.312], [4.867, 2.0, 8.253], [6.125, 6.675, 1.689], [2.589, 4.706, 8.787], [10.181, 8.391, 4.565], [12.205, 12.511, 9.852], [9.464, 11.7, 5.821], [13.116, 9.8, 1.879], [2.277, 1.462, 1.929]], "Ge": [[1.097, 4.597, 6.763], [4.212, 8.267, 9.188], [7.948, 12.858, 11.041], [0.532, 6.326, 1.708], [10.882, 1.286, 12.156], [11.937, 2.189, 9.988], [9.597, 7.335, 0.68], [8.335, 0.307, 0.752], [7.701, 3.898, 7.536], [11.387, 2.102, 0.794], [11.169, 4.57, 6.342]], "Se": [[1.47, 4.055, 12.662], [8.722, 5.468, 11.512], [11.145, 11.968, 4.176], [4.043, 6.917, 0.43], [5.412, 13.688, 11.351], [5.41, 3.745, 12.25], [13.708, 0.558, 9.796], [6.083, 0.856, 1.467], [8.364, 9.51, 5.682], [5.909, 8.009, 11.102], [6.035, 6.858, 4.109], [2.845, 2.429, 9.602], [2.658, 0.628, 13.376], [11.944, 8.696, 6.241], [8.502, 1.636, 12.481], [7.523, 12.989, 5.24], [12.728, 6.675, 10.643], [9.52, 7.944, 8.787], [13.048, 10.211, 9.816], [0.2, 2.333, 6.562], [10.844, 12.645, 11.793], [4.448, 13.412, 7.697], [7.338, 8.495, 0.757], [12.54, 12.038, 1.046], [9.813, 1.135, 2.381], [4.646, 10.796, 5.719], [4.505, 10.985, 0.751], [2.706, 6.558, 10.44], [7.444, 4.593, 1.614], [0.639, 8.428, 0.263], [3.059, 10.464, 10.231], [10.284, 11.937, 8.122], [3.644, 3.532, 2.237], [0.593, 12.19, 6.75], [9.838, 5.876, 4.681], [6.914, 11.018, 9.067], [10.562, 8.817, 12.554], [1.598, 8.597, 7.143], [3.225, 0.247, 3.744]]}}, "structure_relaxed_by_dft": {"cubic_cell_side_angstrom": 13.8, "positions_angstrom": {"As": [[13.132, 5.952, 7.349], [13.541, 1.709, 2.069], [8.164, 0.732, 9.014], [2.197, 5.17, 4.537], [7.094, 2.928, 5.491], [0.73, 7.077, 4.04], [12.96, 3.78, 3.256], [4.676, 5.258, 7.629], [10.994, 4.254, 1.758], [10.067, 3.992, 8.402], [1.09, 10.381, 3.526], [8.494, 11.752, 0.545], [2.567, 8.522, 3.271], [6.892, 2.728, 9.505], [12.003, 2.583, 5.196], [6.938, 6.212, 7.551], [4.726, 3.234, 6.115], [10.872, 8.964, 2.298], [10.384, 1.534, 8.195], [12.615, 5.28, 0.281], [13.355, 4.762, 9.536]], "Ga": [[5.623, 3.214, 0.9], [3.22, 2.685, 12.05], [4.669, 6.15, 12.037], [11.133, 9.797, 8.281], [2.45, 5.116, 0.842], [3.584, 8.782, 5.528], [13.111, 13.341, 3.242], [4.011, 6.469, 5.646], [1.358, 12.749, 4.405], [7.539, 4.97, 4.205], [10.375, 11.383, 2.037], [12.531, 7.45, 13.06], [6.826, 13.003, 7.544], [4.76, 13.192, 13.666], [4.808, 12.098, 9.702], [10.476, 7.095, 10.823], [6.66, 10.748, 1.87], [7.569, 6.65, 9.863], [1.413, 10.646, 8.44], [0.139, 10.025, 5.701], [6.545, 10.783, 4.327], [4.871, 2.078, 8.297], [6.178, 6.702, 1.712], [2.06, 4.745, 9.083], [10.2, 8.418, 4.568], [12.291, 12.489, 10.087], [9.458, 11.756, 5.865], [13.171, 9.853, 1.905], [2.275, 1.43, 1.907]], "Ge": [[1.221, 4.534, 6.675], [4.274, 8.299, 9.254], [7.934, 12.867, 11.067], [0.539, 6.347, 1.7], [10.901, 0.958, 12.245], [11.86, 2.184, 10.251], [9.655, 7.349, 0.701], [8.321, 0.311, 0.852], [7.801, 3.943, 7.604], [11.402, 1.988, 0.775], [11.265, 4.638, 6.386]], "Se": [[1.473, 4.096, 12.72], [8.872, 5.49, 11.516], [11.201, 12.019, 4.257], [4.098, 6.927, 0.443], [5.434, 13.748, 11.387], [5.442, 3.756, 12.307], [13.677, 0.515, 9.919], [6.047, 0.866, 1.492], [8.374, 9.56, 5.666], [6.021, 8.018, 11.141], [6.126, 6.931, 4.117], [2.831, 2.471, 9.649], [2.665, 0.633, 13.397], [11.949, 8.779, 6.233], [8.533, 1.493, 12.58], [7.521, 13.042, 5.219], [12.915, 6.921, 10.629], [9.652, 7.915, 8.75], [13.099, 10.215, 9.763], [0.215, 2.301, 6.442], [10.767, 12.352, 11.885], [4.436, 13.529, 7.752], [7.395, 8.533, 0.77], [12.6, 12.123, 1.087], [9.816, 1.179, 2.464], [4.587, 10.888, 5.68], [4.541, 11.042, 0.728], [2.779, 6.668, 10.589], [7.471, 4.614, 1.631], [0.672, 8.484, 0.291], [3.043, 10.525, 10.259], [10.296, 12.023, 8.132], [3.637, 3.504, 2.229], [0.563, 12.252, 6.775], [9.952, 5.888, 4.605], [6.886, 11.069, 9.055], [10.59, 8.831, 12.616], [1.622, 8.646, 7.136], [3.221, 0.199, 3.729]]}}, "run_times": ["melt and quench on a learned NEP in LAMMPS, and an anneal on PET-MAD-S 1.6, 6 runs (100 atoms): 1,406 to 1,569 s each on 4 vCPUs (AMD EPYC).", "r²SCAN+rVV10 relaxation in VASP, 6 runs (100 atoms): 312 to 885 s each on 16 vCPUs (AMD EPYC, Intel Xeon).", "r²SCAN response to a field in VASP, 4 runs (100 atoms): 1,183 to 2,768 s each on 16 vCPUs (AMD EPYC).", "r²SCAN+rVV10 force constants in VASP, 4 runs (100 atoms): 508 to 693 s each on 16 vCPUs (AMD EPYC).", "r²SCAN+rVV10 elastic constants in VASP, 6 runs (100 atoms): 661 to 2,045 s each on 16 vCPUs (AMD EPYC, Intel Xeon).", "HSE06 levels in VASP, 4 runs (100 atoms): 117 to 323 s each on 16 vCPUs (AMD EPYC, Intel Xeon).", "r²SCAN optical spectrum in VASP, 4 runs (100 atoms): 354 to 814 s each on 16 vCPUs (AMD EPYC, Intel Xeon)."]}